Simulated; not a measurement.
{"formula": "Mn2Fe", "space_group": "C2/c", "property": "a calculation that gave no result", "of": {"calculation": "magnetocrystalline anisotropy", "settings": {"functional": "r2SCAN", "self-consistent": false}}, "method": {"name": "magnetocrystalline anisotropy, for the crystal as relaxed in r²SCAN", "program": "dft"}, "notes": ["The remaining notes are on the crystal's structure and ground state.", "r²SCAN puts the magnetic metals Cr, Fe and Co too low in energy beside many of their compounds, so one that has been made can seem unstable, most of all where that element is among its competing phases.", "r²SCAN can give a metal moments that are too large, or that the real one lacks, and can choose the wrong order.", "r²SCAN's large moments on Mn made several metals' volumes over 5% too large in our tests."], "caution": "The crystal's structure or ground state is in some doubt; see the notes after the results.", "structure": {"cell": {"a": 7.988, "b": 4.529, "c": 5.03, "beta": 121.46}, "sites": [["Mn", "8f", 0.1669, 0.0885, 0.252], ["Fe", "4e", 0, 0.579, 0.25]], "relaxed_in": "r²SCAN", "starting_structure": "a calculated one from the Alexandria database"}, "ground_state": {"method": "r²SCAN", "program": "dft", "energy_above_hull_meV_per_atom": 133, "magnetic_order": "antiferromagnetic"}, "notes_on_the_results": {"notes": ["The anisotropy is not settled, since the spins' response to spin–orbit coupling comes out unstable. An unstable response may be the method's fault, or the calculated collinear order may be no minimum.", "The remaining notes are on the crystal's structure and ground state.", "Another structure of this formula, one from Alexandria in space group I4/mmm, lies 83 meV per atom below the crystal.", "In its magnetic order, a distortion strains the crystal by up to 2.4% and shifts atoms by up to 0.05 Å, which is averaged out in the structure that is given."]}, "run_times": {"this_calculation": ["r²SCAN single point with force-theorem magnetic anisotropy, stopped by an error, 3 runs (12 atoms, 288 k-points, spin-polarised): 88 s to 2.9 min each on 16 vCPUs (AMD EPYC), summing to 6.2 min."]}}